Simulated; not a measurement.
{"formula": "CaAl2Si2O8", "space_group": "P-1", "property": "electronic permittivity and Born charges", "method": {"name": "HSE06 perturbation theory, with the ions held, on the structure from r²SCAN", "program": "dft", "known_error": "In our tests of HSE06 on 19 crystals without moments, the electronic permittivity was typically 2% from the measured one, and at worst 35% too low."}, "notes": ["The indices and the reflectance, at normal incidence, hold well below the gap and above the vibrations, and the polarisability is by Clausius and Mossotti's relation. A single permittivity is a mean over directions, and the single index and the reflectance follow from the mean electronic permittivity. The principal indices are listed lowest first, and the birefringence is their spread.", "Tensors have x along a and y in the plane of a and b, and a Born tensor is that of the atom at its site's listed position, with a row for each direction of the field. An element's sites are numbered in the structure's order.", "The structure's stability wasn't tested in HSE06.", "The remaining notes are on the crystal's structure and ground state.", "The gap in r²SCAN is typically 20 to 30% too narrow, by our tests."], "structure": {"cell": {"a": 8.149, "b": 8.765, "c": 9.474, "alpha": 89.68, "beta": 82.3, "gamma": 84.89}, "sites": [["Ca", "2i", 0.1892, 0.0816, 0.0767], ["Ca", "2i", 0.2677, 0.4224, 0.5], ["Al", "2i", 0.0238, 0.7778, 0.555], ["Al", "2i", 0.1114, 0.7278, 0.0475], ["Al", "2i", 0.3802, 0.4324, 0.8101], ["Al", "2i", 0.4997, 0.0598, 0.3112], ["Si", "2i", 0.0016, 0.4458, 0.2061], ["Si", "2i", 0.1064, 0.07, 0.706], ["Si", "2i", 0.4044, 0.7607, 0.4459], ["Si", "2i", 0.4762, 0.7462, 0.9544], ["O", "2i", 0.0066, 0.0651, 0.331], ["O", "2i", 0.0088, 0.7002, 0.8982], ["O", "2i", 0.026, 0.12, 0.8703], ["O", "2i", 0.0664, 0.3778, 0.3531], ["O", "2i", 0.089, 0.2071, 0.5901], ["O", "2i", 0.1337, 0.5592, 0.1377], ["O", "2i", 0.1828, 0.4658, 0.7539], ["O", "2i", 0.2282, 0.6983, 0.5108], ["O", "2i", 0.2924, 0.8255, 0.0217], ["O", "2i", 0.295, 0.0102, 0.7122], ["O", "2i", 0.3725, 0.9148, 0.3596], ["O", "2i", 0.3955, 0.2802, 0.9289], ["O", "2i", 0.4329, 0.1314, 0.1536], ["O", "2i", 0.4455, 0.5958, 0.8723], ["O", "2i", 0.4748, 0.2154, 0.4325], ["O", "2i", 0.4974, 0.3887, 0.6414]], "relaxed_in": "r²SCAN", "starting_structure": "a calculated one from the Materials Project"}, "values": {"electronic_permittivity": 2.47, "refractive_index": 1.57, "principal_refractive_indices": [1.563, 1.573, 1.579], "birefringence": 0.015, "reflectance_below_the_gap": 0.049, "electronic_polarisability_Å3_per_formula_unit": 13.1, "electronic_permittivity_tensor": [[2.47, 0, 0.01], [0, 2.49, 0], [0.01, 0, 2.44]], "born_charges_e": [{"site": "Ca1", "mean": 2.42, "tensor": [[2.56, -0.01, -0.02], [-0.02, 2.49, -0.01], [-0.01, 0.01, 2.22]]}, {"site": "Ca2", "mean": 2.39, "tensor": [[2.44, 0.01, 0.07], [-0.02, 2.49, 0.04], [0.08, 0.01, 2.24]]}, {"site": "Al1", "mean": 2.66, "tensor": [[2.63, -0.07, 0.18], [-0.07, 2.69, -0.07], [0.11, -0.04, 2.66]]}, {"site": "Al2", "mean": 2.65, "tensor": [[2.66, 0.2, -0.13], [0, 2.73, 0.1], [-0.08, 0.08, 2.55]]}, {"site": "Al3", "mean": 2.74, "tensor": [[2.61, -0.14, 0.21], [-0.09, 2.74, 0.17], [0.1, 0.08, 2.89]]}, {"site": "Al4", "mean": 2.72, "tensor": [[2.62, -0.03, 0.06], [0.06, 2.78, -0.11], [0.04, -0.07, 2.77]]}, {"site": "Si1", "mean": 3.11, "tensor": [[2.92, -0.05, -0.06], [0.09, 3.21, -0.12], [-0.04, -0.08, 3.22]]}, {"site": "Si2", "mean": 3.12, "tensor": [[3.12, -0.16, 0], [-0.03, 3.04, 0.02], [-0.03, 0.01, 3.2]]}, {"site": "Si3", "mean": 2.98, "tensor": [[3.05, 0.08, -0.24], [0, 3.14, 0.06], [-0.1, 0.07, 2.74]]}, {"site": "Si4", "mean": 3.09, "tensor": [[3.24, 0.1, 0.1], [0.04, 3.1, -0.07], [0.08, -0.05, 2.92]]}, {"site": "O1", "mean": -1.73, "tensor": [[-1.5, -0.38, -0.05], [-0.41, -2.04, -0.36], [-0.07, -0.36, -1.65]]}, {"site": "O2", "mean": -1.78, "tensor": [[-1.42, 0, -0.28], [-0.01, -1.95, -0.49], [-0.37, -0.5, -1.96]]}, {"site": "O3", "mean": -1.81, "tensor": [[-1.52, 0.15, 0.27], [0.19, -1.67, -0.4], [0.29, -0.4, -2.25]]}, {"site": "O4", "mean": -1.8, "tensor": [[-1.61, -0.04, -0.36], [-0.03, -1.66, 0.45], [-0.38, 0.45, -2.12]]}, {"site": "O5", "mean": -1.74, "tensor": [[-1.47, 0.04, -0.35], [0, -1.81, 0.56], [-0.33, 0.53, -1.95]]}, {"site": "O6", "mean": -1.65, "tensor": [[-1.47, -0.37, 0.26], [-0.37, -1.95, 0.47], [0.27, 0.49, -1.53]]}, {"site": "O7", "mean": -1.77, "tensor": [[-2.3, 0.44, 0.08], [0.46, -1.43, -0.14], [0.11, -0.12, -1.59]]}, {"site": "O8", "mean": -1.74, "tensor": [[-2.3, -0.07, 0.47], [-0.04, -1.67, 0.03], [0.46, 0.06, -1.26]]}, {"site": "O9", "mean": -1.76, "tensor": [[-2.25, 0.16, 0.38], [0.2, -1.74, -0.19], [0.42, -0.2, -1.29]]}, {"site": "O10", "mean": -1.74, "tensor": [[-2.53, 0.49, 0.07], [0.46, -1.39, -0.05], [0.11, -0.07, -1.29]]}, {"site": "O11", "mean": -1.65, "tensor": [[-1.39, -0.2, 0.08], [-0.2, -2.09, 0.49], [0.07, 0.48, -1.46]]}, {"site": "O12", "mean": -1.7, "tensor": [[-1.68, 0.1, -0.44], [0.1, -1.58, 0.45], [-0.42, 0.42, -1.85]]}, {"site": "O13", "mean": -1.78, "tensor": [[-1.77, -0.23, -0.09], [-0.23, -1.63, 0.54], [-0.09, 0.54, -1.95]]}, {"site": "O14", "mean": -1.74, "tensor": [[-1.44, -0.41, -0.22], [-0.42, -2.28, -0.54], [-0.21, -0.51, -1.49]]}, {"site": "O15", "mean": -1.72, "tensor": [[-1.61, 0.09, -0.28], [0.05, -1.73, -0.43], [-0.33, -0.42, -1.82]]}, {"site": "O16", "mean": -1.77, "tensor": [[-1.6, 0.3, 0.3], [0.3, -1.78, -0.42], [0.33, -0.41, -1.95]]}]}, "measured": ["Measured: refractive index 1.585 (anorthite, at 589 nm, average over directions).", "Measured: refractive index 1.59 (anorthite, at 589 nm, average index).", "Measured: size of the birefringence 0.013 (anorthite, single crystal, at 589 nm).", "Measured: size of the birefringence 0.013 (anorthite, at 589 nm, approximate value)."], "ground_state": {"method": "r²SCAN", "program": "dft", "energy_above_hull_meV_per_atom": 4, "magnetic_order": "none"}, "run_times": {"this_property": ["HSE06 single point (52 atoms, 4 k-points): 17 s on 16 vCPUs (AMD EPYC).", "HSE06 DFPT permittivity and Born charges with their ground state (52 atoms, 4 k-points, further k-points of its own for the field's response): 2.4 min on 16 vCPUs (AMD EPYC).", "Together these used 43 vCPU-minutes."]}}